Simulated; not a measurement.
{"material": "amorphous Ga₀.₆Ta₀.₄O₁.₉ on monolayer MoSe₂", "family": "amorphous insulators on monolayer channels", "design": {"channel": "MoSe2", "host": "Ga", "guest": "Ta", "share": 0.4, "nitrogen": 0}, "what": "one periodic stack of amorphous Ga₀.₆Ta₀.₄O₁.₉ and monolayer MoSe₂, with two interfaces", "formula": "Ga26Mo12Ta18H8O88Se24", "method": "A stack is periodic, with one perfect trigonal prismatic sheet of 12 formula units between the two faces of a film of the insulator. The film was melted and quenched alone by the learned potential PET-MAD, with every mass set to 25 u, and four hydrogens on each face, which extra anions balance (two H₂O in an oxide). Restraints kept it within 21 Å, the anions apart, and each hydrogen on an anion near its face. That potential, with D3's dispersion, laid the sheet on the film and set the stack's height. Then r²SCAN+rVV10 relaxed its atoms for up to about eight steps at Γ, and r²SCAN at one other k-point lined up the sheet and the film's middle by the potentials at their atoms. The insulator's edges are medians over 6 cells of the glass alone, which PET-MAD quenched and r²SCAN relaxed. They are from PBE0 with 1/ε∞ of exact exchange, in one snapshot of PET-MAD's zero-point and 300 K vibrations. The sheet is cut from the 2H crystal, as r²SCAN+rVV10 relaxes that. Its edges are the free sheet's in HSE06, each moved as spin–orbit coupling moves r²SCAN's. The code is our DFT code, but for the crystal, the spin–orbit shifts and the glass's ε∞, which are VASP's.", "check_against_measurements": {"summary": "This method failed its check, against 20 barriers for holes by photoemission on MoS₂ and WS₂ of one or more layers. A change of insulator was 1.31 eV off (root mean square), where 0.5 was allowed and predicting no change gives 1.28. The values were 1.0 eV off, and the worst, one each of TiO₂ and ZnO, 2.5 eV. Three changes of channel on silica were 0.95 eV off, against 0.57. Six conduction edges by internal photoemission were from 0.4 eV too low to 1.4 eV too high. These figures are from before hydrogen was tethered to the anions in the melt. The channel's gap, which the barrier for electrons subtracts, is unchecked, as are the density, the permittivity and the bonds.", "properties": {}}, "caveats": ["The barriers rest on the dipoles of the film's faces, which the potential and the assumed amount of hydrogen set, and the standard errors leave that out. The potential feels no long-range field, and nothing keeps a film unpolarised. So a stack's barriers are for the film's middle, between faces whose own can differ by 2 eV. An insulator that is grown on a sheet may meet it quite differently, and its screening of the sheet's gap isn't included.", "A stack has a gap if r²SCAN gives it over 0.3 eV at its one k-point. The others are averaged in, and the mean is unsound if they are the majority.", "By our own rule, a cell is partly crystallised if its cations' strongest Bragg peak is over half a perfect crystal's. Glassy ones have 0.15 to 0.4 of it, and some lie between.", "The hybrid's gaps of these glasses can miss those of real films by about 2 eV either way. Silica's is 9.9 eV against a measured 8.9 (Afanas'ev and Stesmans, 2000).", "The quick quench leaves defects in some films, such as molecules of water, or silicon with under four anions."], "this_stack": {"electron_barrier_ev": 0.735, "hole_barrier_ev": 3.358, "r2scan_gap_at_one_k_point_ev": 2.003}, "mean_of_all_stacks": {"electron_barrier_ev": 0.911, "hole_barrier_ev": 3.182, "percent_with_a_gap": 100.0}, "partly_crystallised": false, "strongest_bragg_peak_of_the_cations": 0.194, "closest_pair_across_without_hydrogen": {"atoms": "Se–O", "angstrom": 3.14}, "hydrogens_on_no_anion": 0, "oxygens_with_two_or_more_hydrogens": 0, "quench_ps": 14.1, "structure_from_learned_potential": {"lattice_angstrom": [[11.46, 0.0, 0.0], [-5.73, 9.924, 0.0], [0.0, 0.0, 25.836]], "sites_fractional": [["Mo", 0.1782, 0.6901, 0.0531], ["Se", 0.846, 0.3581, 0.9892], ["Se", 0.8451, 0.3585, 0.1178], ["Mo", 0.3449, 0.0242, 0.053], ["Se", 0.0117, 0.6902, 0.9888], ["Se", 0.0121, 0.6911, 0.1171], ["Mo", 0.1783, 0.1914, 0.0537], ["Se", 0.8458, 0.8593, 0.989], ["Se", 0.8452, 0.8577, 0.1168], ["Mo", 0.3451, 0.5253, 0.0537], ["Se", 0.0132, 0.1941, 0.9904], ["Se", 0.0119, 0.1917, 0.1178], ["Mo", 0.5127, 0.859, 0.0521], ["Se", 0.1789, 0.5244, 0.9894], ["Se", 0.1797, 0.5256, 0.1181], ["Mo", 0.5118, 0.3574, 0.0535], ["Se", 0.1785, 0.0249, 0.989], ["Se", 0.1774, 0.024, 0.1162], ["Mo", 0.6794, 0.6912, 0.0522], ["Se", 0.3442, 0.3578, 0.9904], ["Se", 0.3452, 0.3587, 0.1179], ["Mo", 0.8458, 0.0257, 0.0533], ["Se", 0.5114, 0.6905, 0.9884], ["Se", 0.5146, 0.694, 0.1155], ["Mo", 0.6794, 0.1923, 0.0533], ["Se", 0.3443, 0.8574, 0.9887], ["Se", 0.3457, 0.8573, 0.1167], ["Mo", 0.8454, 0.524, 0.0531], ["Se", 0.5122, 0.1914, 0.9892], ["Se", 0.511, 0.1904, 0.1173], ["Mo", 0.0117, 0.8571, 0.0527], ["Se", 0.6781, 0.5229, 0.9888], ["Se", 0.6784, 0.525, 0.117], ["Mo", 0.0123, 0.3596, 0.054], ["Se", 0.6802, 0.0266, 0.9889], ["Se", 0.6784, 0.0245, 0.117], ["O", 0.3809, 0.2653, 0.7824], ["Ga", 0.7997, 0.6368, 0.8217], ["Ta", 0.4409, 0.0904, 0.3884], ["O", 0.1368, 0.6752, 0.7863], ["Ta", 0.1382, 0.8416, 0.4561], ["Ga", 0.9967, 0.1598, 0.4512], ["Ga", 0.841, 0.0824, 0.3619], ["Ta", 0.192, 0.5532, 0.8165], ["Ga", 0.1935, 0.9395, 0.2841], ["Ga", 0.2856, 0.532, 0.7032], ["O", 0.7286, 0.0476, 0.5574], ["O", 0.3107, 0.0387, 0.6158], ["O", 0.0578, 0.4728, 0.354], ["O", 0.3059, 0.0058, 0.4363], ["O", 0.3304, 0.7087, 0.7106], ["O", 0.0369, 0.9381, 0.3075], ["O", 0.8323, 0.3339, 0.6049], ["O", 0.9594, 0.7261, 0.494], ["Ta", 0.646, 0.1525, 0.5769], ["O", 0.2732, 0.811, 0.4933], ["O", 0.3243, 0.7718, 0.5921], ["O", 0.3951, 0.4718, 0.74], ["O", 0.5413, 0.9555, 0.7475], ["O", 0.5875, 0.4733, 0.3378], ["Ga", 0.3822, 0.6472, 0.5844], ["O", 0.5651, 0.8533, 0.4799], ["O", 0.457, 0.3666, 0.8765], ["O", 0.259, 0.9799, 0.2206], ["O", 0.9487, 0.1983, 0.6394], ["O", 0.7033, 0.4835, 0.4492], ["O", 0.099, 0.6949, 0.4116], ["O", 0.3207, 0.959, 0.7933], ["O", 0.8228, 0.8788, 0.589], ["O", 0.0954, 0.438, 0.6567], ["Ga", 0.7452, 0.2655, 0.3186], ["Ga", 0.9336, 0.8047, 0.3565], ["Ga", 0.5484, 0.9269, 0.333], ["O", 0.5857, 0.2852, 0.5712], ["O", 0.1532, 0.4548, 0.7573], ["O", 0.5698, 0.761, 0.5814], ["O", 0.7886, 0.7056, 0.3984], ["O", 0.1497, 0.1755, 0.487], ["Ta", 0.2955, 0.9042, 0.5655], ["O", 0.7735, 0.3716, 0.3761], ["Ga", 0.5461, 0.323, 0.4605], ["Ta", 0.1426, 0.309, 0.6224], ["O", 0.7639, 0.9502, 0.6871], ["O", 0.7692, 0.2722, 0.514], ["O", 0.0358, 0.5723, 0.5601], ["O", 0.8227, 0.9083, 0.782], ["Ta", 0.4105, 0.4086, 0.3637], ["O", 0.9728, 0.9202, 0.6801], ["O", 0.1915, 0.273, 0.6846], ["Ga", 0.3481, 0.2955, 0.7131], ["O", 0.4201, 0.8049, 0.2892], ["Ta", 0.9507, 0.3972, 0.5384], ["O", 0.0942, 0.2981, 0.2485], ["O", 0.4767, 0.0278, 0.5467], ["Ta", 0.3646, 0.8334, 0.7646], ["O", 0.3657, 0.7313, 0.8204], ["Ta", 0.2849, 0.3773, 0.4937], ["O", 0.377, 0.5284, 0.3237], ["O", 0.3289, 0.5407, 0.5245], ["O", 0.2772, 0.3088, 0.5722], ["Ga", 0.7851, 0.6646, 0.4682], ["O", 0.1129, 0.0382, 0.8191], ["O", 0.4032, 0.4524, 0.4332], ["O", 0.8091, 0.2225, 0.7213], ["Ga", 0.0651, 0.0383, 0.5347], ["O", 0.8521, 0.3871, 0.2662], ["O", 0.4561, 0.3139, 0.6594], ["O", 0.8707, 0.2112, 0.314], ["O", 0.4528, 0.92, 0.3933], ["O", 0.4524, 0.267, 0.3965], ["Ga", 0.0163, 0.6702, 0.7379], ["O", 0.3219, 0.5107, 0.6334], ["Ga", 0.6815, 0.046, 0.7037], ["O", 0.6205, 0.0955, 0.6441], ["Ta", 0.9333, 0.9517, 0.8379], ["O", 0.3163, 0.4902, 0.8418], ["Ga", 0.3997, 0.7922, 0.4485], ["O", 0.0471, 0.47, 0.863], ["Ta", 0.4587, 0.3336, 0.5889], ["O", 0.9048, 0.6363, 0.3307], ["O", 0.8395, 0.1627, 0.4264], ["O", 0.1647, 0.952, 0.5208], ["O", 0.0781, 0.0873, 0.6035], ["O", 0.2993, 0.0549, 0.3369], ["O", 0.8995, 0.9988, 0.4976], ["O", 0.1488, 0.8235, 0.704], ["O", 0.701, 0.9253, 0.3423], ["O", 0.1044, 0.8207, 0.6026], ["O", 0.5774, 0.1127, 0.3285], ["O", 0.8449, 0.5232, 0.8531], ["O", 0.8859, 0.7123, 0.7591], ["O", 0.7072, 0.7183, 0.514], ["Ga", 0.1267, 0.5026, 0.4226], ["Ta", 0.7036, 0.8879, 0.5255], ["O", 0.0664, 0.3312, 0.5492], ["Ga", 0.9723, 0.6883, 0.5648], ["O", 0.4259, 0.3178, 0.5066], ["Ga", 0.7841, 0.2867, 0.4396], ["Ga", 0.815, 0.8204, 0.7209], ["Ta", 0.696, 0.6878, 0.6059], ["O", 0.8782, 0.7856, 0.8671], ["O", 0.6937, 0.6885, 0.6767], ["O", 0.5883, 0.1883, 0.4424], ["Ga", 0.2671, 0.0771, 0.7843], ["O", 0.4069, 0.5952, 0.2129], ["Ga", 0.0615, 0.6316, 0.3434], ["Ga", 0.7427, 0.5212, 0.3735], ["Ga", 0.9023, 0.0172, 0.639], ["Ga", 0.0226, 0.3791, 0.2865], ["O", 0.1384, 0.3533, 0.4453], ["O", 0.8122, 0.6206, 0.594], ["Ta", 0.3393, 0.6172, 0.2702], ["Ga", 0.1422, 0.0786, 0.3598], ["O", 0.3003, 0.6323, 0.4195], ["O", 0.9665, 0.4382, 0.4643], ["O", 0.2495, 0.257, 0.3442], ["O", 0.9942, 0.0869, 0.3855], ["Ta", 0.1513, 0.9541, 0.6622], ["O", 0.6205, 0.5786, 0.8115], ["Ta", 0.4409, 0.4467, 0.8142], ["O", 0.1547, 0.5531, 0.2618], ["O", 0.2486, 0.0913, 0.7129], ["O", 0.9273, 0.5109, 0.7022], ["O", 0.1841, 0.7818, 0.3061], ["O", 0.8936, 0.0606, 0.8799], ["O", 0.0689, 0.9151, 0.4051], ["O", 0.5464, 0.5169, 0.5847], ["Ta", 0.9095, 0.3546, 0.6733], ["H", 0.0457, 0.2025, 0.2546], ["H", 0.3134, 0.0761, 0.2163], ["H", 0.8554, 0.4725, 0.2624], ["H", 0.2756, 0.792, 0.3013], ["H", 0.3989, 0.3261, 0.9057], ["H", 0.9653, 0.4781, 0.8576], ["H", 0.8626, 0.5546, 0.8884], ["H", 0.9343, 0.1228, 0.9084]]}, "structure_after_r2scan": {"lattice_angstrom": [[11.46, 0.0, 0.0], [-5.73, 9.924, 0.0], [0.0, 0.0, 25.836]], "sites_fractional": [["Mo", 0.2149, 0.7649, 0.0475], ["Se", 0.8812, 0.4312, 0.9836], ["Se", 0.8824, 0.4322, 0.1122], ["Mo", 0.3822, 0.0975, 0.0479], ["Se", 0.0481, 0.7645, 0.9831], ["Se", 0.0482, 0.764, 0.1122], ["Mo", 0.2154, 0.2659, 0.0478], ["Se", 0.8819, 0.9312, 0.9844], ["Se", 0.8817, 0.931, 0.1122], ["Mo", 0.3817, 0.5984, 0.0482], ["Se", 0.0486, 0.2653, 0.9835], ["Se", 0.049, 0.266, 0.1122], ["Mo", 0.5489, 0.9312, 0.0477], ["Se", 0.2158, 0.5986, 0.9833], ["Se", 0.2146, 0.5986, 0.112], ["Mo", 0.5477, 0.4311, 0.0478], ["Se", 0.2154, 0.0983, 0.9836], ["Se", 0.2153, 0.0988, 0.1116], ["Mo", 0.7146, 0.7642, 0.0479], ["Se", 0.3815, 0.4324, 0.9836], ["Se", 0.3817, 0.4317, 0.1124], ["Mo", 0.8823, 0.0985, 0.048], ["Se", 0.5483, 0.7644, 0.9834], ["Se", 0.5483, 0.7647, 0.1124], ["Mo", 0.7155, 0.2646, 0.0482], ["Se", 0.3823, 0.9314, 0.9833], ["Se", 0.3822, 0.9306, 0.112], ["Mo", 0.8815, 0.5982, 0.0476], ["Se", 0.549, 0.2644, 0.984], ["Se", 0.5483, 0.2645, 0.1123], ["Mo", 0.0483, 0.9306, 0.0479], ["Se", 0.7141, 0.5973, 0.9832], ["Se", 0.7147, 0.5977, 0.1121], ["Mo", 0.0487, 0.4322, 0.0476], ["Se", 0.7157, 0.0984, 0.9837], ["Se", 0.7153, 0.0977, 0.1124], ["O", 0.3736, 0.2512, 0.7851], ["Ga", 0.7944, 0.6359, 0.826], ["Ta", 0.4292, 0.0669, 0.3895], ["O", 0.1233, 0.6522, 0.7894], ["Ta", 0.1256, 0.8167, 0.456], ["Ga", 0.9893, 0.1421, 0.452], ["Ga", 0.8315, 0.0602, 0.3628], ["Ta", 0.187, 0.5365, 0.82], ["Ga", 0.1883, 0.9245, 0.2844], ["Ga", 0.2681, 0.5072, 0.7047], ["O", 0.7175, 0.0234, 0.56], ["O", 0.2992, 0.017, 0.6183], ["O", 0.0384, 0.4464, 0.3609], ["O", 0.2942, 0.982, 0.4373], ["O", 0.3121, 0.6826, 0.7109], ["O", 0.0306, 0.9194, 0.3093], ["O", 0.8238, 0.3137, 0.6067], ["O", 0.9487, 0.7048, 0.4952], ["Ta", 0.6357, 0.131, 0.5777], ["O", 0.2619, 0.7896, 0.4953], ["O", 0.3161, 0.75, 0.5926], ["O", 0.3869, 0.4532, 0.7405], ["O", 0.5201, 0.9323, 0.7445], ["O", 0.5811, 0.4479, 0.3396], ["Ga", 0.3741, 0.6255, 0.586], ["O", 0.5545, 0.8316, 0.4824], ["O", 0.4746, 0.3632, 0.8738], ["O", 0.2404, 0.9516, 0.2194], ["O", 0.938, 0.1788, 0.6422], ["O", 0.6967, 0.4604, 0.4502], ["O", 0.0884, 0.6715, 0.4128], ["O", 0.3118, 0.9427, 0.7971], ["O", 0.8147, 0.8563, 0.5898], ["O", 0.0851, 0.4136, 0.6624], ["Ga", 0.7238, 0.232, 0.319], ["Ga", 0.9293, 0.7814, 0.3568], ["Ga", 0.5304, 0.8898, 0.336], ["O", 0.5776, 0.2658, 0.5722], ["O", 0.1451, 0.4328, 0.7621], ["O", 0.562, 0.7394, 0.5836], ["O", 0.7829, 0.6822, 0.3987], ["O", 0.1431, 0.1554, 0.4874], ["Ta", 0.2837, 0.8809, 0.5668], ["O", 0.7575, 0.3407, 0.3762], ["Ga", 0.5368, 0.302, 0.4613], ["Ta", 0.1328, 0.2871, 0.6237], ["O", 0.7535, 0.929, 0.687], ["O", 0.7594, 0.2468, 0.5162], ["O", 0.0268, 0.5539, 0.5604], ["O", 0.8303, 0.9083, 0.7804], ["Ta", 0.4037, 0.3881, 0.3639], ["O", 0.9691, 0.9018, 0.6798], ["O", 0.1843, 0.2502, 0.6853], ["Ga", 0.3404, 0.2757, 0.7153], ["O", 0.396, 0.7603, 0.2965], ["Ta", 0.9401, 0.3771, 0.5413], ["O", 0.1374, 0.354, 0.2633], ["O", 0.4645, 0.0067, 0.5488], ["Ta", 0.3427, 0.8121, 0.7631], ["O", 0.3556, 0.7158, 0.8189], ["Ta", 0.2771, 0.3584, 0.4946], ["O", 0.3769, 0.5076, 0.3217], ["O", 0.3231, 0.5221, 0.5254], ["O", 0.2696, 0.2887, 0.5733], ["Ga", 0.7746, 0.6414, 0.4686], ["O", 0.1092, 0.0305, 0.8232], ["O", 0.3919, 0.4319, 0.4331], ["O", 0.7973, 0.1988, 0.7242], ["Ga", 0.0558, 0.0181, 0.5348], ["O", 0.8289, 0.3575, 0.2676], ["O", 0.4462, 0.2914, 0.6609], ["O", 0.8595, 0.1878, 0.3134], ["O", 0.4428, 0.897, 0.3966], ["O", 0.4387, 0.2432, 0.3991], ["Ga", 0.0042, 0.6468, 0.7409], ["O", 0.3083, 0.4876, 0.6344], ["Ga", 0.6691, 0.0232, 0.7049], ["O", 0.6131, 0.0783, 0.6454], ["Ta", 0.9296, 0.9553, 0.8396], ["O", 0.3148, 0.4775, 0.8443], ["Ga", 0.3885, 0.7697, 0.4514], ["O", 0.044, 0.4544, 0.868], ["Ta", 0.4497, 0.3131, 0.5906], ["O", 0.9014, 0.6144, 0.3317], ["O", 0.8303, 0.1417, 0.4269], ["O", 0.1521, 0.9266, 0.5233], ["O", 0.0645, 0.0743, 0.6023], ["O", 0.2937, 0.0439, 0.3377], ["O", 0.8902, 0.9793, 0.4984], ["O", 0.1527, 0.8042, 0.7097], ["O", 0.6905, 0.9032, 0.3441], ["O", 0.0963, 0.796, 0.6073], ["O", 0.5598, 0.0786, 0.3293], ["O", 0.8323, 0.5109, 0.8513], ["O", 0.8817, 0.6998, 0.7616], ["O", 0.6968, 0.696, 0.5144], ["Ga", 0.1129, 0.4852, 0.4267], ["Ta", 0.6947, 0.8655, 0.5267], ["O", 0.0595, 0.3151, 0.5521], ["Ga", 0.9648, 0.6714, 0.5661], ["O", 0.4203, 0.3027, 0.508], ["Ga", 0.7728, 0.2637, 0.4413], ["Ga", 0.812, 0.8062, 0.7227], ["Ta", 0.6882, 0.6672, 0.6085], ["O", 0.8648, 0.7872, 0.8688], ["O", 0.6917, 0.6704, 0.6793], ["O", 0.5771, 0.1657, 0.444], ["Ga", 0.2611, 0.0632, 0.7886], ["O", 0.3633, 0.5819, 0.2114], ["Ga", 0.0637, 0.6132, 0.3386], ["Ga", 0.7393, 0.4979, 0.3738], ["Ga", 0.8928, 0.9973, 0.6391], ["Ga", 0.9984, 0.3648, 0.2945], ["O", 0.1273, 0.3349, 0.4485], ["O", 0.804, 0.6005, 0.5951], ["Ta", 0.2977, 0.5732, 0.2725], ["Ga", 0.1352, 0.0602, 0.3609], ["O", 0.2887, 0.6099, 0.4221], ["O", 0.9507, 0.415, 0.4669], ["O", 0.2397, 0.2392, 0.3427], ["O", 0.9887, 0.0722, 0.386], ["Ta", 0.1474, 0.931, 0.6666], ["O", 0.6163, 0.5817, 0.8112], ["Ta", 0.4405, 0.4404, 0.8142], ["O", 0.1143, 0.5549, 0.274], ["O", 0.2415, 0.0705, 0.7164], ["O", 0.917, 0.489, 0.7042], ["O", 0.1941, 0.7868, 0.3182], ["O", 0.8915, 0.075, 0.8757], ["O", 0.0588, 0.8956, 0.4068], ["O", 0.5368, 0.497, 0.588], ["Ta", 0.897, 0.33, 0.6759], ["H", 0.1441, 0.2742, 0.2682], ["H", 0.2226, 0.014, 0.2008], ["H", 0.8298, 0.4414, 0.2624], ["H", 0.2765, 0.7814, 0.308], ["H", 0.4397, 0.2739, 0.8874], ["H", 0.9701, 0.4749, 0.8668], ["H", 0.7669, 0.4565, 0.8772], ["H", 0.9333, 0.1701, 0.8827]]}, "definitions": "The barrier for holes is the channel's valence edge less the insulator's, and that for electrons is the insulator's conduction edge less the channel's. By our own rule, the glass's valence edge passes over one filled level for every 20 anions, which in oxides usually puts it 0.2 to 0.7 eV under the highest, and with nitrogen can put it further. Its conduction edge passes over up to as many empty levels that are spread over fewer than ten atoms.", "run_times": ["r²SCAN and HSE06 on the channel in our DFT code, 2 runs (3 to 12 atoms): 10 to 58 s each on 16 vCPUs (AMD EPYC).", "melt, quench and vibrations of the glass with PET-MAD, 6 runs (110 atoms): 1,133 to 1,298 s each on 4 vCPUs (Intel Xeon).", "r²SCAN relaxation of the glass in our DFT code, 6 runs (110 atoms): 248 to 396 s each on 16 vCPUs (AMD EPYC, Intel Xeon).", "levels of the glass in our DFT code, once with HSE06 and twice with dielectric-dependent PBE0, 6 runs (110 atoms): 344 to 570 s each on 16 vCPUs (AMD EPYC).", "melt and quench of the film with PET-MAD, 16 runs (140 atoms): 1,173 to 3,253 s each on 4 vCPUs (AMD EPYC, Intel Xeon).", "relaxation of the sheet on the film with PET-MAD and D3, 16 runs (176 atoms): 311 to 1,115 s each on 4 vCPUs (AMD EPYC, Intel Xeon).", "r²SCAN+rVV10 relaxation of the stack in our DFT code, 16 runs (176 atoms): 82 to 268 s each on 16 vCPUs (AMD EPYC, Intel Xeon)."]}